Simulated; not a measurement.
{"formula": "K2CeBr4F2", "space_group": "C2/m", "property": "effective masses", "method": {"name": "r²SCAN+rVV10 without spin–orbit coupling or phonons, as the bare bands' conductivity masses, averaged over each edge's carriers at 300 K", "program": "The DFT code and BoltzTraP2 26.3.1"}, "notes": ["A carrier's mass is the harmonic mean over directions.", "The distance to the next band is the least at one k-point, among the states within 0.1 eV of the edge.", "A density-of-states mass gives the effective density of states at 300 K, and can lie under the conductivity mass where a band isn't parabolic.", "Values are capped at 50 mₑ. A heavier mass is only rough, and the interpolation's noise can make it far too light.", "Coordinates of k are in the reciprocal axes of the conventional cell.", "The remaining notes are on the crystal's structure and ground state.", "The gap of a halide in r²SCAN+rVV10 is typically 25 to 35% too narrow, by our tests."], "caution": "Some of these results are doubtful; see the notes after them.", "values": {"electron_mass_mₑ": "over 50", "electron_masses_by_direction_mₑ": {"along c": "over 50", "along b": "over 50", "normal to the bc plane": "over 50"}, "electron_density_of_states_mass_mₑ": 43, "effective_density_of_conduction_states_at_300_K_per_cm3": 7e+21, "conduction_bottom_at": "zone-boundary point k = (0, 0, 0.5)", "distance_to_the_next_conduction_band_eV": 0.12, "hole_mass_mₑ": 1.7, "hole_masses_by_direction_mₑ": {"at 21° from [101]": 0.65, "at 18° from [10−1]": 7.0, "along b": 9.1}, "hole_density_of_states_mass_mₑ": 3.2, "effective_density_of_valence_states_at_300_K_per_cm3": 1.5e+20, "valence_top_at": "zone-boundary point k = (0, 0, 0.5)", "distance_to_the_next_valence_band_eV": 0.31}, "structure": {"cell": {"a": 11.665, "b": 7.83, "c": 5.645, "beta": 101.23}, "sites": [["K", "4i", 0.3268, 0, 0.6743], ["Ce", "2a", 0, 0, 0], ["Br", "8j", 0.1091, 0.2634, 0.7864], ["F", "4i", 0.142, 0, 0.2906]], "relaxed_in": "r²SCAN+rVV10", "starting_structure": "a calculated one from the Alexandria database"}, "ground_state": {"method": "r²SCAN+rVV10", "program": "dft", "energy_above_hull_meV_per_atom": 85, "magnetic_order": "none"}, "notes_on_the_results": {"notes": ["Electrons, whose edge lies at the zone-boundary point k = (0, 0, 0.5): 1300 mₑ along c, 6600 along b and 11000 normal to the bc plane, with a harmonic mean of 2900. Their density-of-states mass, with all bands and valleys, is 42.7 mₑ. At the edge's own wavevector, the next band lies 0.18 eV higher. Among the states within 0.1 eV of the edge, that vertical distance falls to about 0.12 eV.", "HSE06 puts the conduction bottom at zone-boundary point k = (0.5, 0.5, 0), so the electrons' masses may differ from these.", "The gap of these bands, 1.11 eV, is well under HSE06's with spin–orbit coupling, 2.17, so their edges may be other states than the real ones, or have other shapes.", "The conduction band may be cerium's 4f, which r²SCAN misplaces."], "on_the_method": {"known_error": "We have no test on bands as narrow as its electrons', whose masses depend strongly on the functional, and whose real carriers often hop as small polarons."}}, "run_times": {"this_property": ["r²SCAN+rVV10 single point with band energies, 5 runs (9 atoms, 36 k-points): from 7 s (bands at 67 k-points) to 21 s (bands at 320 k-points) on 16 vCPUs (Intel Xeon), summing to 74 s.", "BoltzTraP2, band interpolation and Boltzmann transport (9 atoms, 8 bands, 591 irreducible k-points): 7 s on 4 vCPUs (Intel Xeon).", "Together these used 20 vCPU-minutes."]}}